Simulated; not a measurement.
{"formula": "PdAg4Au4", "space_group": "I4/mmm", "property": "relaxed structure and formation energy", "method": {"name": "r²SCAN", "program": "dft", "known_error": "On alloys and other crystals with few anions or none in our tests, it missed measured formation enthalpies by 0.05 eV per atom and volumes by 1.5% on average. Its competing phases and elements may have used any of our builds. Put on one zero, their energies agreed within 0.13 meV per atom in nine of ten, but about one magnetic run in fifty ended in another state."}, "notes": ["A learned potential took the relaxation's first steps, and DFT finished it. No distortion of lower symmetry was looked for, except any that an order of spins or orbitals brings, so the crystal may be unstable against one.", "The values with spin–orbit coupling rest on a further run, with no atom moved. All the others leave it out.", "The hull is built from a list of measured and predicted phases of these elements, in the same method. Most of those were relaxed by a learned potential and then loosely by DFT, which in a few left the potential's cell as it was.", "In our tests the cohesive energies of 22 transition metals missed by 0.4 eV per atom on average, and a compound carries its elements' errors in proportion.", "The states at the Fermi level are averaged over about 0.1 eV.", "The formation energy is relative to fcc Pd (ferromagnetic in r²SCAN, unlike the real metal; the moments lower that metal by about 10 meV per Pd atom), fcc Ag and fcc Au."], "values": {"formation_energy_eV_per_atom": -0.088, "energy_above_hull_meV_per_atom": 11, "cohesive_energy_eV_per_atom": 3.34, "band_gap_eV": 0.0, "states_at_fermi_level_per_eV_per_atom": 0.27, "unenhanced_sommerfeld_coefficient_mJ_per_K2_per_mol_of_atoms": 0.63, "density_g_per_cm3": 14.31, "volume_Å3_per_atom": 17.1, "magnetic_order": "none", "formation_energy_with_spin_orbit_eV_per_atom": -0.085, "band_gap_with_spin_orbit_eV": 0.0, "states_at_fermi_level_with_spin_orbit_per_eV_per_atom": 0.28, "dimensions_of_bonding": 3, "is_polar": false, "nearest_neighbours_Å": {"Ag–Ag": 2.84, "Pd–Au": 2.84}, "neighbours": {"Pd": "4 Au at 2.84 Å and 8 Ag at 2.89 Å [cuboctahedron]", "Ag": "4 Ag (2 at 2.84 and 2 at 2.93 Å), 6 Au (2 at 2.88 and 4 at 2.89 Å) and 2 Pd at 2.89 Å [cuboctahedron]", "Au": "1 Pd at 2.84 Å, 6 Ag (2 at 2.88 and 4 at 2.89 Å) and 5 Au (1 at 2.92 and 4 at 2.93 Å) [cuboctahedron]"}, "lowest_mixture_of_other_formulas": [{"formula": "PdAg6Au5", "space_group": "Immm", "share_of_atoms": 0.667, "formation_energy_eV_per_atom": -0.095, "structure_is_from": "Alexandria"}, {"formula": "PdAgAu2", "space_group": "P4/mmm", "share_of_atoms": 0.222, "formation_energy_eV_per_atom": -0.122, "structure_is_from": "Alexandria"}, {"formula": "AgAu", "space_group": "P4/mmm", "share_of_atoms": 0.111, "formation_energy_eV_per_atom": -0.079, "structure_is_by_analogy": true}], "energy_above_that_mixture_meV_per_atom": 11}, "structure": {"cell": {"a": 8.605, "c": 4.157}, "sites": [["Pd", "2a", 0, 0, 0], ["Ag", "8h", 0.335, 0.335, 0], ["Au", "8i", 0.3301, 0, 0]], "relaxed_in": "r²SCAN", "before_relaxation": {"source": "a calculated one from the Alexandria database", "space_group": "I4/mmm", "cell": {"a": 8.705, "c": 4.184}, "sites": [["Pd", "2a", 0, 0, 0], ["Ag", "8h", 0.3349, 0.3349, 0], ["Au", "8i", 0.3301, 0, 0]]}}, "notes_on_the_results": {"notes": ["Another structure of this formula, one from Alexandria in space group I4/mmm too but with its atoms arranged differently, lies 6 meV per atom below the crystal. That structure has a formation energy of −0.094 eV per atom and 17.1 Å³ per atom, and is listed with 9 atoms in its primitive cell. On its own mesh of k-points, that structure's gap is zero in r²SCAN.", "No lower state came from starting with parallel spins."]}, "run_times": {"relaxation_and_ground_state": ["The learned potential PET-MAD, first guess at the structure, which DFT may not use (9 atoms): 11 s on 4 vCPUs (Intel Xeon).", "r²SCAN single point, 5 runs (9 atoms): from 10 s (192 k-points, light settings) to 23 s (648 k-points) on 4 vCPUs (AMD EPYC), summing to 76 s.", "r²SCAN relaxation, 2 runs (9 atoms): 10 s (320 k-points, 5 steps) and 14 s (648 k-points, 6 steps) on 16 vCPUs (AMD EPYC).", "r²SCAN single point with band energies (9 atoms, 320 k-points, bands at 134 k-points): 11 s on 16 vCPUs (AMD EPYC).", "r²SCAN single point with density of states (9 atoms, 192 k-points, 1,536-point k-mesh for the density of states): 48 s on 4 vCPUs (AMD EPYC).", "r²SCAN+SOC single point with density of states (9 atoms, 192 k-points, 1,536-point k-mesh for the density of states): 31 s on 16 vCPUs (AMD EPYC).", "Together these used 27 vCPU-minutes."]}}